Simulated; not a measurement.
{"formula": "Sc3ZrZn4", "space_group": "P4/mmm", "property": "optical response and colour of a metal", "method": {"name": "r²SCAN", "program": "dft", "known_error": "In our tests on 21 metals, its reflectance near 633 nm missed the measured one by 4 percentage points in the median, but by 19 to 28 in copper, TiN and AuAl₂, and in an earlier test by 38 in VN."}, "notes": ["The spectrum is that of independent particles, without local fields or spin–orbit coupling. The free electrons' damping isn't calculated, but taken as 0.1 eV. The transitions between bands are smeared by 0.1 eV, and their lifetimes, which would smooth peaks and dips, are left out.", "A reflectance is a flat surface's at normal incidence, and the colour is that of its mirror reflection in daylight. They and ε are means over polarisations. The film is free-standing and has that mean ε, and the sunlight is AM1.5G. The sphere is far smaller than the wavelength, and a value for a range is a mean over photon energy.", "These are the figures of the magnetic order that is given, and can change much with that order. The plasma energy and colour can be far off if the moments are false.", "The lowest plasmon is taken as the first energy at which ε₁ rises through zero with an ε₂ under 2, or under 5 if that zero is sharp. The strongest peak of energy loss can lie far higher. Over 8 eV ε₁ often grazes zero, so the plasmon can be many eV wide, and another zero could have counted. Its energy hasn't been tested against measurement."], "caution": "The crystal's structure or ground state is in some doubt; see the notes after the results.", "values": {"unscreened_plasma_energy_of_free_electrons_eV": 3.47, "least_unscreened_plasma_energy_over_polarisations_eV": 2.75, "polarisation_of_plasmon_and_onset": "across c", "lowest_plasmon_eV": 13.8, "interband_onset_eV": null, "reflectance_percent": {"450 nm": 48, "550 nm": 51, "633 nm": 51, "650 nm": 51}, "permittivity_at_633_nm": {"ε1": 3.2, "ε2": 20}, "interband_ε2": {"0.5 eV": 30, "0.75 eV": 12, "1 eV": 14, "1.25 eV": 20, "1.5 eV": 22, "2 eV": 20, "3 eV": 14, "5 eV": 5.8}, "colour_CIELAB": {"L*": 77, "a*": 0, "b*": 3, "C*": 3}, "sunlight_absorbed_by_an_opaque_piece_percent": 48, "daylight_through_a_10_nm_film_percent": 25, "width_of_hyperbolic_range_eV": 0.0, "absorption_of_a_small_sphere_in_water_um2_per_um3": {"400 to 700 nm": 16, "700 to 1350 nm": 5.5}, "mean_interband_ε2_from_800_to_2500_nm": 18}, "structure": {"cell": {"a": 3.32, "c": 13.382}, "sites": [["Sc", "1a", 0, 0, 0], ["Sc", "2g", 0, 0, 0.2504], ["Zr", "1b", 0, 0, 0.5], ["Zn", "2h", 0.5, 0.5, 0.1271], ["Zn", "2h", 0.5, 0.5, 0.3727]], "relaxed_in": "r²SCAN", "starting_structure": "a calculated one from the Alexandria database"}, "ground_state": {"method": "r²SCAN", "program": "dft", "energy_above_hull_meV_per_atom": 5, "magnetic_order": "ferromagnetic", "kind_of_order_is_decided_in_this_method": false}, "notes_on_the_results": {"notes": ["The free electrons' plasma energy is 3.47 eV (3.8 across c and 2.8 along c). The plasmon is given for light polarised across c, where the crystal conducts best. That polarisation's ε₁ first rises through zero at 0.87 eV, but with an ε₂ of 15 that is too damped to count as a plasmon. The lowest zero that is sharp, or has little loss, is the plasmon at 13.80 eV. By axis, the lowest plasmons are: none under 8 eV (a zero at 0.87 eV is too damped) across c and 5.00 eV (a zero at 0.88 eV is too damped) along c.", "Up to 8 eV, the mean ε₂ of the transitions between bands has local peaks of 22 at 1.5 eV and 12 at 6.4 eV. For light polarised across c, the ε₂ of the transitions between bands is already over 1 at 0.3 eV, the lowest energy that is looked at, so no onset is given. A clear window, in which it stays under 1 just above the plasmon, is looked for only where the plasmon lies under 5 eV.", "Between 0.5 and 5 eV, a small sphere of it in water absorbs with its most prominent peak at 4.92 eV, where its cross-section for each volume is 73 μm² per μm³ and ε is −0.97 + 5.3i for the polarisation that absorbs most. The sphere's plasmon needs ε₁ near −3.5 and a small ε₂.", "From 2.38 eV to 2.89 eV, ε₁ is negative for one polarisation and positive for another, and that is the widest of several such stretches. But to count as hyperbolic it has to be larger in size than ε₂ in both, and no such range is 0.05 eV wide. Within that stretch it comes nearest at 2.49 eV, where ε is −0.17 + 15i across c and 0.18 + 15i along c.", "The remaining notes are on the crystal's structure and ground state.", "The magnetic order is undecided, since the lowest states are too close to rank with confidence. DFT often gives a metal weak moments that the real one lacks, so this one's may not be real."]}, "run_times": {"this_property": ["r²SCAN single point with independent-particle optics (8 atoms, 676 k-points, 338-point k-mesh for the optics, 112 bands, k·p interpolation between the k-points, spin-polarised): 3.4 min on 4 vCPUs (AMD EPYC)."]}}